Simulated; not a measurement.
{"formula": "Ca2BiTaO6", "space_group": "R-3", "property": "spin–orbit splittings at the band edges", "method": {"name": "r²SCAN with spin–orbit coupling", "program": "dft", "known_error": "In our tests on 11 semiconductors with no atom heavier than tellurium, r²SCAN's split-off energies were typically 5% under the measured ones (in Carrier and Wei, arXiv:cond-mat/0403409), while its gaps are usually too narrow, and its spin splittings have had only one test against measurement (Sakano et al., arXiv:1205.3005)."}, "notes": ["The bands, and so the gap, were made self-consistent with spin–orbit coupling, with no atom moved.", "The crystal has an inversion, which with time reversal keeps every level twofold, so no band's spins are split.", "Coordinates of k are in the reciprocal axes of the conventional cell.", "The remaining notes are on the crystal's structure and ground state.", "With spin–orbit coupling a gap in r²SCAN is usually too narrow, so it needn't be nearer the real one than the gap without."], "structure": {"cell": {"a": 5.867, "c": 14.156}, "sites": [["Ca", "6c", 0, 0, 0.276], ["Bi", "3a", 0, 0, 0], ["Ta", "3b", 0, 0, 0.5], ["O", "18f", 0.0291, 0.2868, 0.5839]], "relaxed_in": "r²SCAN", "starting_structure": "a calculated one from the Alexandria database"}, "values": {"r²SCAN_gap_without_the_coupling_eV": 2.74, "r²SCAN_gap_with_the_coupling_eV": 2.31, "valence_top_at": "zone-boundary point k = (0, 0, 1.5)", "conduction_bottom_at": "zone-boundary point k = (0, 0, 1.5)", "valence_spin_splitting_meV": 0, "valence_spin_splitting_coefficient_α_eV_Å": 0, "conduction_spin_splitting_meV": 0, "conduction_spin_splitting_coefficient_α_eV_Å": 0}, "ground_state": {"method": "r²SCAN", "program": "dft", "energy_above_hull_meV_per_atom": 81, "magnetic_order": "none"}, "notes_on_the_results": {"notes": ["Without the coupling, the conduction edge at the zone-boundary point k = (0, 0, 1.5) has three levels within 967 meV. With it, the second pair of levels there lies 1.15 eV higher than the first, and the third 1.50 eV higher. The closest fit to one threefold level has a split-off energy of 949 meV. That doesn't count as a value, since levels so far apart may be unrelated, and fit by chance.", "Without the coupling, the valence edge isn't a threefold level that lies clear of the other bands, so it gets no split-off energy.", "The remaining notes are on the crystal's structure and ground state.", "Without spin–orbit coupling, a wide gap in r²SCAN of an oxide of Bi is typically within about 10% of the measured edge of absorption."]}, "run_times": {"this_property": ["r²SCAN+SOC single point with band energies (10 atoms, 4×4×4 k-mesh, with a search for the band edges over many further k-points): 6 s on 16 vCPUs (Intel Xeon)."]}}